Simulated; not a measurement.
{"formula": "Ba2GeS4", "space_group": "Pnma", "property": "point defect", "of": {"defect": "Ge vacancy"}, "method": {"name": "r²SCAN+rVV10 supercell at one k-point, searched from several starting structures in PBEsol, corrected for its size, and set against HSE06's band edges", "program": "VASP 6.6.1, with our DFT code for the band edges and the permittivity, and pydefect 0.10.1 for the correction"}, "notes": ["Charges from +2 to −4 were calculated, in a supercell of 56 atoms whose images lie 11.3 Å apart. There, at one mean-value k-point, away from Γ, VASP relaxed 50 defect structures with PBEsol, and then, with r²SCAN+rVV10, the best at each charge that the defect held. A relaxation stops, often at its first step in the second functional, once it is predicted to gain under 4 meV more in the first or 8 meV in the second, and that gain is counted. One that runs out of steps may have up to 50 meV left. The size correction (after Kumagai and Oba) uses a static permittivity of 13 to 21 by axis.", "Only the nearest neighbours are listed, so longer bonds may be left out.", "The remaining notes are on the crystal's structure and ground state.", "A real form can lie above another if it is made at high pressure or temperature. DFT can also misrank two forms, as r²SCAN puts rutile above anatase, and hcp Co above bcc.", "The gap in r²SCAN+rVV10 is typically 20 to 30% too narrow, by our tests."], "caution": "Some of these results are doubtful; see the notes after them.", "values": {"stable_charges": null, "transition_levels": null, "formation_energy_with_fermi_level_at_valence_band_top_eV": null, "formation_energy_with_fermi_level_in_mid_gap_eV": null}, "structure": {"cell": {"a": 8.963, "b": 6.831, "c": 12.279}, "sites": [["Ba", "4c", 0.0186, 0.25, 0.1704], ["Ba", "4c", 0.3738, 0.25, 0.9179], ["Ge", "4c", 0.2725, 0.25, 0.5754], ["S", "4c", 0.0161, 0.25, 0.9048], ["S", "4c", 0.1877, 0.25, 0.4062], ["S", "8d", 0.1743, 0.5131, 0.6471]], "relaxed_in": "r²SCAN+rVV10", "starting_structure": "a measured one from the Crystallography Open Database"}, "ground_state": {"method": "r²SCAN+rVV10", "program": "our DFT code", "energy_above_hull_meV_per_atom": 15, "magnetic_order": "none"}, "notes_on_the_results": {"notes": ["The perfect crystal gains by a distortion that a defect or a carrier set off in another calculation, so it is probably unstable at 0 K, and these numbers are for the undistorted form.", "The band edges are HSE06's, by our DFT code, 3.4 eV apart. Aligned by the mean electrostatic potential, HSE06's valence-band top lies 0.38 eV below r²SCAN+rVV10's, and its conduction-band bottom 0.23 eV above r²SCAN+rVV10's, whose gap is 2.76 eV with the supercell's settings. Unless it is said below, a deep level stays put while those edges move, so its depth changes by that edge's shift.", "The defect's levels aren't settled, since at a charge of +1 the whole cell rearranged. Started from the same rearrangement, the perfect supercell gains nothing that matters in PBEsol, so the rearrangement is the defect's own, and reaches too far for this cell.", "The study goes on without counting those runs of the defect, so none of the numbers below is settled. As the Fermi level rises through the gap, the defect's charge goes from +2 to 0, then −2, then −4. (+2/0) lies 1.34 eV above the valence-band top and 2.03 eV below the conduction-band bottom. It takes more than one electron at once (negative U), and there the charge +1 lies 0.32 eV higher. (0/−2) lies 1.84 eV above the valence-band top and 1.53 eV below the conduction-band bottom. It takes more than one electron at once (negative U), and there the charge −1 lies 0.45 eV higher. (−2/−4) lies 2.46 eV above the valence-band top and 0.91 eV below the conduction-band bottom. It takes more than one electron at once (negative U), and there the charge −3 lies 0.22 eV higher.", "At a charge of −4, one Ba atom nearby moves 1.2 Å towards the site, and then has 8 S at 3.12 to 3.69 Å. At a charge of −2, its 4 nearest S (at first 2.19 to 2.21 Å away) move by up to 0.3 Å outwards and 0.4 Å inwards, and two S have formed a bond of 2.11 Å. At a charge of 0, one S atom nearby moves 2.1 Å, into the empty site, and then has 2 S at 2.07 Å. At a charge of +2, one S atom nearby moves 2.0 Å, and then has 2 S at 2.05 to 2.08 Å, while 2 other S atoms move 1.0 to 1.1 Å towards the site, and 4 atoms have between them formed 3 S–S bonds of 2.05 to 2.08 Å.", "Formation energy, not settled: 1.24 eV with the Fermi level in mid-gap (−1.44 eV at the valence-band top and −3.63 eV at the conduction-band bottom), under the conditions of growth that favour the defect most, with a chemical potential, counted from the element at 0 K, of −1.70 eV for Ge, in equilibrium with solid Ba₃GeS₅ from the Materials Project and solid BaS₃ from the Materials Project. Under the conditions that favour it least, it costs 1.70 eV more. Where the energy is below zero, the defect would form until it had moved the Fermi level.", "At a charge of +2 the defect can capture an electron from the conduction-band bottom, which frees 1.71 eV. Its luminescence isn't settled, since its levels aren't, so these numbers are only for information. The atoms then rearrange, by 24.5 amu^½ Å in mass-weighted distance, and give 1.34 eV to phonons, so the emission peaks at 0.37 eV. Of that relaxation, 0.21 eV is the correction for the cell's size, mostly for the ions' polarisation beyond it. The motion and its forces are only those within the cell. An atom moves by 1.5 Å or more, so that distance is too long if a like site lies nearer. By the forces that set off that motion, the phonons' mean energy is 21 meV, and so the Huang–Rhys factor is 65. That makes the band 0.39 eV wide at half its height in the cold, and 0.64 eV at 300 K. The two states' parabolas cross 0.03 eV up, which is the classical barrier to capture without light. Any error in HSE06's gap passes into these energies. This capture is at the level (+2/+1), 1.65 eV above the valence-band top and 1.71 eV below the conduction-band bottom. That isn't among the levels above, since the state at a charge of +1 misses being stable by 0.32 eV where it comes nearest. In that state, with one unpaired electron and 81% of the atoms' spin on two S, one S atom nearby moves 1.5 Å towards the site, and then has 2 S at 2.04 Å, while one other S atom moves 0.8 Å.", "At a charge of +2, +1, 0, −2 and −3 at least one starting structure didn't settle, or rearranged the whole cell, and is left out. At a charge of −2 or above, the vacancy's holes can bond the anions around it in many ways. So further starting structures brought those anions together, or moved one towards the empty site. The most promising new structures, if any, were also relaxed in r²SCAN+rVV10, and count where it finds them clearly lower. A still lower one isn't ruled out.", "These further numbers aren't settled. Another state at a charge of +1 isn't counted, since the whole cell rearranged. If it is counted, then by r²SCAN+rVV10's own states, at +2, +1, 0, −1, −2, −3 and −4, the uncounted state at a charge of +1 misses being stable by 0.20 eV.", "The remaining notes are on the crystal's structure and ground state.", "The crystal lies 15 meV per atom above another structure of this formula, one built by analogy with a form of Sr₂GeS₄, in space group P2_1/m."], "on_the_method": {"known_error": "This sort of defect wasn't checked systematically, but donors' levels deeper than 0.1 eV were 0.4 eV from measured ones on average, and anion vacancies' 0.6 eV; formation energies were 0.5 eV off for Schottky and Frenkel pairs, nearly all in halides, and a like calculation of neutral oxygen vacancies was 0.8 eV off."}}, "run_times": {"this_property": ["Our DFT code, r²SCAN single point (28 atoms, 18 k-points): 24 s on 4 vCPUs (AMD EPYC).", "Our DFT code, r²SCAN single point (28 atoms, 48 k-points): 8 s on 16 vCPUs (AMD EPYC).", "Our DFT code, r²SCAN single point with band energies, 2 runs (28 atoms, 18 k-points): 13 s (bands at 19 k-points) and 22 s (bands at 44 k-points) on 16 vCPUs (AMD EPYC).", "Our DFT code, HSE06 single point with band energies (28 atoms, 18 k-points, bands at 1 k-point): 3.6 min on 32 vCPUs (AMD EPYC).", "Our DFT code, r²SCAN single point with band energies (28 atoms, 32 k-points, bands at 4 k-points): 14 s on 16 vCPUs (AMD EPYC).", "Our DFT code, r²SCAN DFPT Γ-point phonons, permittivity and Born charges with their ground state (28 atoms, 24 k-points, further k-points of its own for the field's response): 3.8 min on 16 vCPUs (AMD EPYC).", "pydefect, finite-size charge corrections, 49 runs: 1 to 4 s each on 4 vCPUs (AMD EPYC), summing to 2.1 min.", "Its runs, timed or not, include those on the perfect crystal, and any on an element, but not those behind its hull of competing phases."]}}